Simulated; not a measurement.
{"material": "amorphous Si₅₀Li₃₂Al₁₈ oxide", "family": "silicate glasses and oxynitrides", "design": {"base": "Si", "second": "Al", "second_percent": 18, "third": "Li", "third_percent": 32, "fourth": null, "fourth_percent": 0, "nitrogen": 0}, "nominal_atomic_percent": {"Al": 7.41, "Li": 13.17, "O": 58.85, "Si": 20.58}, "method": "One cell of this glass, which learned potentials quenched from the melt and DFT then relaxed. One cell's values scatter about the glass's. Springs kept the hot anions from pairing. So fast a quench leaves more disorder than a real glass has, and the composition may really crystallise or unmix. VASP then calculated the cells in r²SCAN+rVV10 at one k-point, without spin. A cell counts as relaxed if no force is over 0.15 eV/Å. A learned potential proposes how the ions follow a strain or a field, and directions in which it slides are pinned. That can leave one cell's modulus a fifth too high. The moduli are Voigt's averages, an upper bound. Neighbours are counted within 1.32 times the cation's usual distance to its three nearest anions, and their means are over the cations. The mean bond length averages each kind of bond's median. The formation energy is from the elements' crystals and molecules, whose runs had their own cutoff and k-meshes, with no correction. The electrons' responses are plain r²SCAN's. The spectrum is of independent electrons on a finer mesh, with the empty bands raised by HSE06's shift. Tauc's line is fitted where α is 30,000 to 200,000 per cm, and no gap is given where it ends well below the cells' lowest transitions. The index is at 633 nm, from ε∞ in a finite field, with that spectrum's dispersion.", "check_against_measurements": {"summary": "Against measurements on dense films and bulk glasses of oxides and oxynitrides, this method's mean error, and its root-mean-square error in a change, were: density 1% low and 5% (45 cases); Young's modulus 18% low and 21% (29 cases); index 1% high and 3% (34 cases); dielectric constant κ 3% low and 37% (76 cases); Tauc gap 13% low and 23% (31 cases, and 1 with no value). Over amorphous materials of all sorts, they were 1% high and 2% for 50 bond lengths, and 1% high and 13% for 53 coordination numbers. No formation energy or thermal conductivity was compared.", "properties": {"density": {"bar": "met", "least_change_taken_as_resolved": "12%"}, "Young's modulus": {"bar": "missed, with an error in a change of 21% (23% among films), against a bar of 11% and 64% for predicting no change", "least_change_taken_as_resolved": "26%"}, "refractive index": {"bar": "missed, with an error in a change of 4.1% among films, against a bar of 3.5% and 19% for predicting no change", "least_change_taken_as_resolved": "7%"}, "dielectric constant κ": {"bar": "missed, with an error in a change of 37% (45% among films), against a bar of 15% and 90% for predicting no change", "least_change_taken_as_resolved": "57%"}, "Tauc gap": {"bar": "missed, with an error in a change of 23%, against a bar of 9% and 39% for predicting no change", "least_change_taken_as_resolved": "26%"}, "mean bond length": {"bar": "missed, with an error in a change of 2.7% among films, against a bar of 2% and 22% for predicting no change", "least_change_taken_as_resolved": "4%"}, "mean coordination number": {"bar": "missed, with an error in a change of 13% (15% among films), against a bar of 10% and 69% for predicting no change", "least_change_taken_as_resolved": "17%"}}}, "atoms_in_the_cell": {"Al": 8, "Li": 14, "O": 61, "Si": 21}, "density_g_per_cm3": 2.476, "youngs_modulus_gpa": 71.065, "mean_coordination": 3.977, "mean_bond_length_angstrom": 1.785, "formation_energy_ev_per_atom": -2.903, "bulk_modulus_gpa": 41.239, "shear_modulus_gpa": 29.298, "failures": [], "structure_from_the_learned_potential": {"cubic_cell_side_angstrom": 10.815, "positions_angstrom": {"Al": [[7.678, 10.476, 3.185], [5.325, 6.896, 9.377], [2.347, 10.5, 0.2], [5.889, 1.907, 4.39], [5.0, 5.843, 1.495], [9.858, 10.277, 8.237], [8.248, 5.296, 8.245], [9.742, 6.287, 5.653]], "Li": [[2.721, 0.239, 8.504], [7.271, 4.932, 3.169], [10.381, 8.623, 3.758], [9.884, 7.353, 9.941], [2.078, 5.754, 10.525], [3.412, 4.583, 5.121], [4.533, 0.871, 7.017], [6.704, 10.616, 7.447], [7.116, 7.97, 1.922], [4.676, 4.201, 8.162], [5.227, 0.254, 1.627], [5.349, 1.655, 9.203], [1.037, 8.593, 6.056], [3.081, 1.328, 4.829]], "O": [[9.784, 4.54, 8.38], [7.191, 8.34, 5.992], [5.827, 1.739, 2.6], [8.228, 6.308, 9.701], [3.672, 2.475, 1.393], [8.328, 2.136, 9.051], [6.126, 6.695, 7.845], [8.611, 2.462, 6.488], [1.842, 3.761, 0.254], [8.983, 10.354, 9.787], [8.21, 6.031, 6.564], [3.419, 10.599, 3.556], [5.623, 8.455, 9.994], [10.609, 8.698, 8.403], [6.991, 4.106, 8.011], [2.714, 1.15, 6.783], [1.507, 10.319, 1.708], [5.911, 5.864, 10.763], [1.047, 1.645, 4.927], [4.083, 10.237, 0.411], [8.121, 9.912, 1.558], [0.912, 7.21, 10.218], [10.296, 2.843, 10.68], [4.247, 2.86, 4.105], [10.591, 4.67, 1.692], [7.86, 6.23, 1.625], [2.921, 8.334, 2.496], [9.617, 2.743, 4.045], [0.254, 5.503, 6.353], [1.175, 9.317, 4.251], [6.25, 1.667, 7.464], [2.058, 7.575, 7.73], [1.996, 9.58, 9.556], [0.239, 0.469, 7.407], [1.039, 6.589, 2.931], [5.519, 7.087, 2.673], [5.442, 4.352, 2.239], [3.727, 6.26, 9.247], [9.901, 8.024, 5.747], [8.629, 10.148, 6.937], [8.7, 9.482, 4.178], [2.286, 1.287, 10.295], [7.876, 4.007, 0.098], [6.443, 0.064, 10.541], [9.597, 5.792, 3.981], [0.67, 2.282, 2.258], [0.962, 4.174, 3.966], [6.998, 3.347, 4.63], [3.465, 6.278, 4.004], [4.148, 3.076, 9.627], [0.793, 3.028, 7.124], [8.313, 1.487, 0.734], [4.611, 8.557, 4.828], [3.25, 5.993, 1.393], [6.004, 9.921, 3.11], [5.891, 6.266, 5.155], [7.652, 1.027, 4.343], [3.55, 5.317, 6.799], [4.716, 10.63, 8.62], [5.181, 0.442, 5.228], [1.578, 5.083, 8.544]], "Si": [[1.225, 8.245, 9.055], [1.167, 1.537, 6.646], [0.406, 2.637, 3.828], [8.306, 2.43, 4.905], [7.581, 5.604, 0.211], [4.888, 7.093, 4.167], [8.705, 2.677, 10.527], [4.819, 10.045, 4.201], [2.125, 9.669, 3.035], [5.135, 9.974, 10.02], [0.074, 5.307, 3.155], [6.755, 6.842, 6.403], [8.028, 10.79, 0.183], [4.724, 2.933, 2.506], [0.469, 3.347, 1.016], [7.514, 2.599, 7.713], [0.376, 4.501, 7.616], [8.643, 9.069, 5.744], [2.759, 6.069, 7.939], [3.043, 2.661, 10.684], [2.617, 6.781, 2.651]]}}, "structure_relaxed_by_dft": {"cubic_cell_side_angstrom": 10.801, "positions_angstrom": {"Al": [[7.677, 10.469, 3.188], [5.319, 6.885, 9.374], [2.337, 10.488, 0.195], [5.882, 1.911, 4.402], [4.987, 5.831, 1.49], [9.846, 10.26, 8.228], [8.241, 5.299, 8.243], [9.727, 6.268, 5.647]], "Li": [[2.721, 0.241, 8.492], [7.262, 4.931, 3.183], [10.372, 8.598, 3.744], [9.846, 7.401, 9.936], [2.079, 5.738, 10.513], [3.353, 4.564, 5.102], [4.53, 0.867, 7.006], [6.678, 10.589, 7.413], [7.098, 7.989, 1.947], [4.711, 4.181, 8.124], [5.219, 0.256, 1.626], [5.378, 1.654, 9.198], [1.054, 8.56, 6.053], [3.087, 1.325, 4.821]], "O": [[9.766, 4.525, 8.375], [7.18, 8.328, 5.969], [5.828, 1.731, 2.609], [8.222, 6.32, 9.69], [3.674, 2.452, 1.386], [8.293, 2.132, 9.041], [6.109, 6.702, 7.838], [8.612, 2.484, 6.479], [1.851, 3.753, 0.247], [8.982, 10.344, 9.781], [8.197, 6.025, 6.562], [3.42, 10.587, 3.541], [5.623, 8.437, 10.004], [10.584, 8.677, 8.397], [6.976, 4.115, 8.007], [2.713, 1.148, 6.772], [1.491, 10.319, 1.699], [5.908, 5.853, 10.751], [1.047, 1.64, 4.917], [4.071, 10.223, 0.41], [8.11, 9.9, 1.562], [0.902, 7.197, 10.217], [10.289, 2.825, 10.649], [4.238, 2.854, 4.103], [10.575, 4.656, 1.681], [7.855, 6.237, 1.635], [2.909, 8.329, 2.476], [9.611, 2.75, 4.028], [0.257, 5.49, 6.344], [1.176, 9.313, 4.251], [6.24, 1.679, 7.421], [2.049, 7.558, 7.719], [1.99, 9.564, 9.541], [0.237, 0.461, 7.4], [1.017, 6.594, 2.922], [5.491, 7.075, 2.674], [5.435, 4.342, 2.231], [3.717, 6.262, 9.245], [9.891, 8.004, 5.743], [8.616, 10.134, 6.934], [8.702, 9.476, 4.174], [2.289, 1.285, 10.264], [7.878, 4.016, 0.098], [6.435, 0.069, 10.537], [9.571, 5.767, 3.978], [0.68, 2.271, 2.243], [0.977, 4.172, 3.948], [6.992, 3.358, 4.619], [3.432, 6.271, 4.007], [4.168, 3.07, 9.611], [0.787, 3.018, 7.117], [8.3, 1.496, 0.741], [4.588, 8.542, 4.835], [3.235, 5.974, 1.395], [6.009, 9.892, 3.116], [5.877, 6.25, 5.15], [7.644, 1.032, 4.347], [3.555, 5.301, 6.79], [4.729, 10.607, 8.602], [5.173, 0.438, 5.226], [1.581, 5.067, 8.537]], "Si": [[1.219, 8.225, 9.047], [1.163, 1.531, 6.635], [0.414, 2.633, 3.813], [8.302, 2.44, 4.894], [7.579, 5.613, 0.218], [4.863, 7.076, 4.17], [8.693, 2.678, 10.511], [4.815, 10.025, 4.199], [2.118, 9.666, 3.025], [5.135, 9.957, 10.012], [0.066, 5.3, 3.143], [6.741, 6.831, 6.396], [8.024, 10.78, 0.19], [4.721, 2.921, 2.502], [0.474, 3.336, 1.0], [7.503, 2.61, 7.694], [0.375, 4.49, 7.611], [8.638, 9.055, 5.737], [2.759, 6.054, 7.932], [3.053, 2.654, 10.664], [2.599, 6.776, 2.643]]}}, "run_times": ["melt and quench on the learned potential PET-MAD-S 1.6 (with VASP's single points, to correct its pressure), 6 runs (97 to 104 atoms): 5,881 to 8,848 s each on 4 vCPUs (AMD EPYC).", "r²SCAN+rVV10 relaxation in VASP, 6 runs (97 to 104 atoms): 221 to 488 s each on 16 vCPUs (AMD EPYC, Intel Xeon).", "r²SCAN response to a field in VASP, 4 runs (97 to 104 atoms): 452 to 1,067 s each on 16 vCPUs (AMD EPYC, Intel Xeon).", "r²SCAN+rVV10 force constants in VASP, 4 runs (97 to 104 atoms): 366 to 718 s each on 16 vCPUs (AMD EPYC, Intel Xeon).", "r²SCAN+rVV10 elastic constants in VASP, 6 runs (97 to 104 atoms): 483 to 1,088 s each on 16 vCPUs (AMD EPYC, Intel Xeon).", "HSE06 levels in VASP, 4 runs (97 to 104 atoms): 100 to 178 s each on 16 vCPUs (AMD EPYC).", "r²SCAN optical spectrum in VASP, 4 runs (97 to 104 atoms): 344 to 556 s each on 16 vCPUs (AMD EPYC).", "r²SCAN response to a field in VASP (again, by damped steps, as the Born charges had missed their sum rule) (100 atoms): 1,380 s on 16 vCPUs (AMD EPYC)."]}